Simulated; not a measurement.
{"property": "cleavage", "host": "IrAl", "host_structure": "B2", "plane": "(1 1 0)", "series": ["The cleavage of B2 IrAl", "The cleavage of B2 crystals on (1 1 0)"], "definition": "The work of separation is the energy to part the crystal at a cut, per unit area, and so is the sum of the two new faces' energies. The rigid one moves the two sides apart with no atom relaxed, and the traction is its slope with the opening. The cut is the one with the lowest relaxed work that was found in the plane's own cell, and the lowest work also counts any wider cell that was searched. Griffith's toughness is the stress intensity at which a sharp mode-I crack on this plane releases the lowest work, by anisotropic elasticity in plane strain. It is given as a range over the directions of the crack's front. It leaves out lattice trapping and plastic flow, so a ductile metal's real toughness is far higher. The z axis is the plane's normal, so a slab's upper face is (1 1 0).", "method": "r²SCAN in VASP 6.6.1 (a patched build), on 16 atoms that are 16.9 Å thick, in a cell of 2.99 × 4.23 Å, with about 12.5 Å of vacuum once they're apart. The learned potential PET-MAD ranked 2 cuts of the plane's own cell, and searched the lowest for other forms, in 34 relaxations from shakes and bursts of heat. It searched 3 doubled cells and the 2×2 one likewise, for reconstructions and stepped cuts, in 544 more. r²SCAN then relaxed the starts that are listed, and every value and structure here is DFT's. No atom was added or removed, and a reconstruction of a longer period would be missed. Proposed forms in which a layer peels off were left out, since in a metastable crystal they begin another phase. So were clean faces on which the search's heat or hard shakes had put an atom on another element's site, or sunk one metal below another, which takes diffusion. The slab's middle, with 4 of its atoms, was held as in the crystal. The rest was relaxed on 64 k-points, and the energy is on 162 k-points, with Methfessel–Paxton smearing of 0.2 eV and, where its faces differ, a dipole correction. A relaxation had that only if the slab has a gap and its two vacuum levels differ by over 1 eV. The closed cell has the same points in the plane, and its cut was opened by lengthening its third vector, with fewer points along that as it opens, which can move the curve's tail by up to 3% of the work. All values are from plane waves to 600 eV and the PAW datasets Ir_sv_GW and Al. Stresses were corrected for the basis's Pulay stress. Moments, parallel on each face, were tried on any d elements among the atoms that lose bonds. A magnetic state is given if it's over 4 meV lower, so where moments are just setting in, a traction can be too high by a few per cent of the peak. PBEsol, RPBE and r²SCAN+rVV10 repeated the key energies, and the traction at r²SCAN's peak, as single points on its structures, strained to their own lattices, but for r²SCAN+rVV10, which is on r²SCAN's. The other functionals had the starting moments of r²SCAN's magnetic states, and tried no others. Bader's charges are from critic2. Neighbours are listed out to 3.16 Å, or to 1.22 times the nearest one's distance if that is more, and gaps are those on the k-mesh. There is no spin–orbit coupling, zero-point motion or temperature.", "known_errors": "The main method missed its check against published measurements, most of them taken from abstracts or at second hand: Griffith's toughness was off by 64% (1.3 MPa√m) at the median of 12 measured planes of metallic crystals, and too low in 9, as plastic flow adds to the real one, and the order was right in 60% of the pairs whose measurements differ by over 30%. The plane of lowest toughness was one that is seen to cleave most readily in 36 of 47 crystals. In a sample of planes, a finer k-mesh or a thicker slab moved the work by under 1%, but by 3% where a face reconstructs deeply. Single points in a second code, our DFT code, on the same structures gave most works within 2%, and all within about 4%. With dispersion a slab still attracts its images: twice the vacuum raised such functionals' works by up to 0.013 J/m², which is 3% of a layered crystal's. A harder search of the wider cells was then added wherever a wider form competes, except in metallic elements, but such a plane may have a still lower one. The traction is that of the cut of the lowest rigid work, and on the learned potential another cut's peak is over 10% lower in 4% of planes.", "rigid_work_of_separation_J_per_m2": {"r2SCAN": 4.43, "PBEsol": 4.53, "RPBE": 3.63, "r2SCAN+rVV10": 5.05}, "relaxed_work_of_separation_J_per_m2": {"r2SCAN": 3.95, "PBEsol": 4.05, "RPBE": 3.21, "r2SCAN+rVV10": 4.55}, "agreement_on_the_lowest_work": "The methods span 1.34 J/m², or 34% of their mean size.", "peak_traction_GPa": {"r2SCAN": 33.1, "PBEsol": 32.2, "RPBE": 27.6, "r2SCAN+rVV10": 34.6}, "agreement_on_the_traction": "The methods span 7 GPa, or 22% of their mean size.", "opening_at_the_peak_r2SCAN_ang": 0.45, "Griffith_toughness_r2SCAN_MPa_sqrt_m": [1.16, 1.2], "stiffness_along_the_normal_r2SCAN_GPa": 428, "cut": {"bonds_broken_in_the_cell": "4 Ir–Al of 2.59 Å, 2 Ir–Ir of 2.99 Å, 2 Al–Al of 2.99 Å", "outermost_atoms": "1 Ir + 1 Al on both faces", "gap_between_its_atomic_planes_ang": 2.12, "bonds_broken_per_nm2": 63.2, "rigid_work_per_broken_bond_r2SCAN_eV": 0.44}, "perfect_crystal_r2SCAN": {"space_group": "Pm-3m (221)", "conventional_cell_to_which_the_indices_refer": {"a_ang": 2.991}, "atoms": [{"element": "Ir", "neighbours_ang": "8 Al at 2.590, 6 Ir at 2.991", "bader_charge_e": -2.25}, {"element": "Al", "neighbours_ang": "8 Ir at 2.590, 6 Al at 2.991", "bader_charge_e": 2.25}]}, "rigid_opening_r2SCAN": {"columns": ["opening_ang", "energy_J_per_m2", "traction_GPa"], "rows": ["0 | 0.0 | 0.09", "0.15 | 0.173 | 20.6", "0.3 | 0.57 | 30.3", "0.45 | 1.053 | 33.1", "0.6 | 1.548 | 32.4", "0.8 | 2.155 | 28.4", "1.05 | 2.788 | 22.2", "1.4 | 3.431 | 14.8", "1.9 | 3.979 | 7.44", "2.6 | 4.276 | 2.27", "3.6 | 4.399 | 0.55", "apart | 4.432 | –"]}, "starts_on_the_coarser_mesh_r2SCAN": [{"start": "the rigid cut", "work_J_per_m2": 3.95, "ended": "as the one given"}, {"start": "a shake of the best", "work_J_per_m2": 3.95}], "relaxed_slab_r2SCAN": {"work_function_eV": 5.12, "outermost_atoms_of_either_face": [{"element": "Al", "depth_ang": 0.0, "moved_outwards_ang": 0.12, "moved_sideways_ang": 0.0, "neighbours_ang": "4 Ir at 2.600, 2 Ir at 2.742, 2 Al at 2.991, 2 Al at 3.049", "bader_charge_e": 1.88}, {"element": "Ir", "depth_ang": 0.22, "moved_outwards_ang": -0.1, "moved_sideways_ang": 0.0, "neighbours_ang": "2 Al at 2.480, 4 Al at 2.600, 2 Ir at 2.966, 2 Ir at 2.991", "bader_charge_e": -2.25}, {"element": "Al", "depth_ang": 2.2, "moved_outwards_ang": 0.04, "moved_sideways_ang": 0.0, "neighbours_ang": "2 Ir at 2.480, 4 Ir at 2.592, 2 Ir at 2.644, 2 Al at 2.991, 2 Al at 3.007, 2 Al at 3.049", "bader_charge_e": 2.25}, {"element": "Ir", "depth_ang": 2.3, "moved_outwards_ang": -0.06, "moved_sideways_ang": 0.0, "neighbours_ang": "2 Al at 2.526, 4 Al at 2.592, 2 Al at 2.742, 4 Ir at 2.966, 2 Ir at 2.991", "bader_charge_e": -2.03}], "structure": {"cell_ang": [[2.991, 0.0, 0.0], [0.0, 4.23, 0.0], [0.0, 0.0, 27.3]], "atoms_ang": ["Ir 0.000 2.115 6.348", "Al -1.496 0.000 6.130", "Ir 0.000 4.230 8.428", "Al -1.496 2.115 8.326", "Ir 0.000 6.345 10.506", "Al -1.496 4.230 10.463", "Ir 0.000 8.460 12.595", "Al -1.496 6.345 12.595", "Ir 0.000 10.575 14.710", "Al -1.496 8.460 14.710", "Ir 0.000 12.691 16.800", "Al -1.496 10.575 16.842", "Ir 0.000 14.806 18.878", "Al -1.496 12.691 18.980", "Ir 0.000 16.921 20.958", "Al -1.496 14.806 21.176"]}}, "run_times": ["r²SCAN relaxation of the crystal, in VASP (2 atoms): 201 s on 16 vCPUs (AMD EPYC).", "a search of cuts and their faces on the learned potential PET-MAD (16 atoms): 101 s on 16 vCPUs (AMD EPYC).", "r²SCAN relaxation of a slab, in VASP (16 atoms): 790 s on 16 vCPUs (AMD EPYC).", "r²SCAN trial of moments, in VASP (16 atoms): 867 s on 16 vCPUs (AMD EPYC).", "r²SCAN relaxation of a slab, from a shake, in VASP (16 atoms): 594 s on 16 vCPUs (AMD EPYC).", "r²SCAN single point of the closed cell, in VASP (16 atoms): 484 s on 16 vCPUs (AMD EPYC).", "r²SCAN single point of a slab, in VASP, 2 runs (16 atoms): 664 to 1,831 s each on 16 vCPUs (AMD EPYC).", "r²SCAN single point of a partly opened cut, in VASP, 10 runs (16 atoms): 327 to 648 s each on 16 vCPUs (AMD EPYC, Intel Xeon).", "PBEsol relaxation of the crystal, in VASP (2 atoms): 13 s on 16 vCPUs (AMD EPYC).", "PBEsol single point of the closed cell, in VASP (16 atoms): 122 s on 16 vCPUs (AMD EPYC).", "PBEsol single point of a slab, in VASP, 2 runs (16 atoms): 210 to 230 s each on 16 vCPUs (AMD EPYC).", "PBEsol single point of a partly opened cut, in VASP (16 atoms): 237 s on 16 vCPUs (AMD EPYC).", "RPBE relaxation of the crystal, in VASP (2 atoms): 27 s on 16 vCPUs (AMD EPYC).", "RPBE single point of the closed cell, in VASP (16 atoms): 198 s on 16 vCPUs (AMD EPYC).", "RPBE single point of a slab, in VASP, 2 runs (16 atoms): 315 to 323 s each on 16 vCPUs (Intel Xeon).", "RPBE single point of a partly opened cut, in VASP (16 atoms): 159 s on 16 vCPUs (Intel Xeon).", "r²SCAN+rVV10 single point of the closed cell, in VASP (16 atoms): 407 s on 16 vCPUs (AMD EPYC).", "r²SCAN+rVV10 single point of a slab, in VASP, 2 runs (16 atoms): 678 to 706 s each on 16 vCPUs (AMD EPYC).", "r²SCAN+rVV10 single point of a partly opened cut, in VASP (16 atoms): 447 s on 16 vCPUs (AMD EPYC).", "a search of faces in a wider cell on the learned potential PET-MAD, 4 runs (32 to 64 atoms): 219 to 1,175 s each on 16 vCPUs (AMD EPYC, Intel Xeon).", "r²SCAN phonons and stiffness of the unstrained crystal, in VASP (32 atoms): 706 s on 32 vCPUs (AMD EPYC)."]}